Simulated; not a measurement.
{"formula": "NiRhPdSn", "space_group": "I-4m2", "property": "relaxed structure and formation energy", "method": {"name": "r²SCAN", "program": "dft", "known_error": "On magnetic metals in our tests, it missed measured formation enthalpies by 0.08 eV per atom and volumes by 2% on average. Its competing phases and elements may have used any of our builds. Put on one zero, their energies agreed within 0.13 meV per atom in nine of ten, but about one magnetic run in fifty ended in another state."}, "notes": ["A learned potential took the relaxation's first steps, and DFT finished it. No distortion of lower symmetry was looked for, except any that an order of spins or orbitals brings, so the crystal may be unstable against one.", "The values with spin–orbit coupling rest on a further run, with no atom moved and the spins started along c. All the others leave it out.", "The hull is built from a list of measured and predicted phases of these elements, in the same method. Most of those were relaxed by a learned potential and then loosely by DFT, which in a few left the potential's cell as it was.", "In our tests the cohesive energies of 22 transition metals missed by 0.4 eV per atom on average, and a compound carries its elements' errors in proportion.", "The states at the Fermi level are averaged over about 0.1 eV.", "Our list of phases has no other structure of this formula, so none was compared.", "r²SCAN puts grey tin, the reference for Sn, about 0.1 eV per atom too far below white tin, the metal (against the real difference in Mehl et al., arXiv:2010.07168). So a metal's formation energy can be about 0.1 eV too high for each Sn atom, as our fit to measured intermetallics also finds, with a wide scatter. That changes its energy above the hull only where elemental Sn is a competing phase.", "r²SCAN can give a metal moments that are too large, or that the real one lacks, and can choose the wrong order."], "caution": "Some of these results are doubtful; see the notes after them.", "values": {"formation_energy_eV_per_atom": -0.292, "energy_above_hull_meV_per_atom": 55, "cohesive_energy_eV_per_atom": 4.66, "band_gap_eV": 0.0, "states_at_fermi_level_per_eV_per_atom": 0.65, "unenhanced_sommerfeld_coefficient_mJ_per_K2_per_mol_of_atoms": 1.53, "density_g_per_cm3": 10.88, "volume_Å3_per_atom": 14.75, "magnetic_order": "antiferromagnetic", "kind_of_order_is_decided_in_this_method": false, "net_moment_μB_per_formula_unit": 0.0, "formation_energy_with_spin_orbit_eV_per_atom": -0.289, "band_gap_with_spin_orbit_eV": 0.0, "states_at_fermi_level_with_spin_orbit_per_eV_per_atom": 0.65, "dimensions_of_bonding": 3, "is_polar": false, "nearest_neighbours_Å": {"Ni–Pd": 2.7, "Ni–Rh": 2.7, "Rh–Sn": 2.7}, "neighbours": {"Ni": "4 Rh at 2.70 Å, 4 Pd at 2.70 Å and 4 Sn at 2.88 Å [cuboctahedron]", "Rh": "4 Ni at 2.70 Å, 4 Sn at 2.70 Å and 4 Pd at 2.88 Å [cuboctahedron]", "Pd": "4 Ni at 2.70 Å, 4 Sn at 2.70 Å and 4 Rh at 2.88 Å [cuboctahedron]", "Sn": "4 Rh at 2.70 Å, 4 Pd at 2.70 Å and 4 Ni at 2.88 Å [cuboctahedron]"}, "lowest_mixture_of_other_formulas": [{"formula": "RhPdSn", "space_group": "Pnma", "share_of_atoms": 0.75, "formation_energy_eV_per_atom": -0.463, "structure_is_from": "OQMD"}, {"formula": "Ni", "share_of_atoms": 0.25}], "energy_above_that_mixture_meV_per_atom": 55}, "structure": {"cell": {"a": 4.076, "c": 7.103}, "sites": [["Ni", "2a", 0, 0, 0], ["Rh", "2c", 0, 0.5, 0.25], ["Pd", "2d", 0, 0.5, 0.75], ["Sn", "2b", 0, 0, 0.5]], "relaxed_in": "r²SCAN", "before_relaxation": {"source": "a calculated one from the Alexandria database", "space_group": "I-4m2", "cell": {"a": 4.12, "c": 7.145}, "sites": [["Ni", "2a", 0, 0, 0], ["Rh", "2c", 0, 0.5, 0.25], ["Pd", "2d", 0, 0.5, 0.75], ["Sn", "2b", 0, 0, 0.5]]}}, "notes_on_the_results": {"notes": ["The formation energy is relative to ferromagnetic fcc Ni, fcc Rh, fcc Pd (ferromagnetic in r²SCAN, unlike the real metal; the moments lower that metal by about 10 meV per Pd atom) and grey Sn.", "The magnetic order is undecided, since the lowest states are too close to rank with confidence.", "In its magnetic order, a distortion strains the crystal by up to 0.3% and shifts atoms by up to 0.02 Å, which is averaged out in the structure that is given."]}, "run_times": {"relaxation_and_ground_state": ["The learned potential PET-OMat, first guess at the structure, which DFT may not use (4 atoms): 8 s on 4 vCPUs (AMD EPYC).", "r²SCAN single point, 8 runs: from 8 s (4 atoms, 144 k-points, spin-polarised) to 61 s (16 atoms, 200 k-points, spin-polarised, light settings) on 4 vCPUs (AMD EPYC), summing to 3.0 min.", "r²SCAN single point, 6 runs (spin-polarised): from 18 s (8 atoms, 500 k-points, light settings) to 33 s (16 atoms, 216 k-points, light settings) on 16 vCPUs (AMD EPYC), summing to 2.5 min.", "r²SCAN relaxation (4 atoms, 9×9×9 k-mesh, spin-polarised, 5 steps): 21 s on 4 vCPUs (AMD EPYC).", "r²SCAN relaxation, 3 runs (spin-polarised): from 25 s (8 atoms, 375 k-points, 6 steps) to 41 s (8 atoms, 375 k-points, 5 steps) on 16 vCPUs (AMD EPYC), summing to 93 s.", "r²SCAN single point (8 atoms, 400 k-points, spin-polarised, light settings): 3.1 min on 4 vCPUs (AMD EPYC).", "r²SCAN single point with band energies (8 atoms, 800 k-points, bands at 477 k-points, spin-polarised): 66 s on 16 vCPUs (AMD EPYC).", "r²SCAN single point with density of states (8 atoms, 192 k-points, 1,536-point k-mesh for the density of states, spin-polarised): 25 s on 16 vCPUs (AMD EPYC).", "r²SCAN+SOC single point with density of states (8 atoms, 192 k-points, 1,536-point k-mesh for the density of states): 58 s on 16 vCPUs (AMD EPYC).", "Together these used 2.2 vCPU-hours."]}}